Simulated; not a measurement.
{"fragment": "CH2CO", "formula": "C2H2O", "face": "Ru(0001)", "about": "Part of a network of reactions for the thermal atomic layer deposition of Ru on itself. The slab was cut from the crystal at rev-vdW-DF2's lattice (a = 2.711, c = 4.276 Å), and is 6.4 Å thick, with its lowest 50% of atoms held. In rev-vdW-DF2's tests of this slab with Cl, CO and an adatom, a finer k-mesh than the energies' moved an energy of adsorption by up to 0.01 eV (0.5%), a wider cell (where the site was the same) by 0.01 eV (0.6%), and more held layers by 0.07 eV (3.3%), where the percentages are of those energies' mean size.", "method": "Plane-wave PAW DFT. rev-vdW-DF2 made the structures and vibrations, from starts that learned potentials proposed, and r²SCAN+rVV10, optB88-vdW and RPBE are single points on those structures. optB88-vdW is close kin to rev-vdW-DF2, so their agreement shows little, and RPBE has no dispersion, so it binds large fragments too weakly. A star marks what is adsorbed. Each fragment is alone in its cell on a clean face, where a film that grows is crowded and rough. Energies are electronic, with no zero-point energy unless they say so. The slab is Ru64, with its lowest 32 atoms held, in a cell of 1.02 nm² by 22.5 Å, with a dipole correction. Its k-mesh is 2×2 shifted for structures and 3×3 shifted for energies, which are extrapolated from a Gaussian smearing of 0.2 eV. Each energy had a search for lower electronic states. rev-vdW-DF2's also tested for a magnet, and the other methods have spin only where it found one. Free molecules and solids were relaxed in rev-vdW-DF2 too, in cells and meshes of their own, and each method has one cutoff for them and the slab. Atoms count as bonded within 1.22 times the sum of their covalent radii plus 0.1 Å, and hollows of different stacking aren't told apart. Wavenumbers are with the slab held still, so by the reduced mass the stretch of a bond to one of its atoms is too low, by up to about half where that atom is much the lighter.", "search": "The learned potential PET-MAD relaxed 48 starts, which were made by docking it at random sites. It then tried 32 changes to the lowest. Another learned potential relaxed 96 more starts. DFT relaxed 4 of the proposed structures.", "known_errors": ["Against 9 binding energies of H, O and small molecules on Ru, Rh and Ir, derived from measurements, the mean absolute error was 0.33 eV (29% of the mean size) in rev-vdW-DF2, 0.49 (43%) in r²SCAN+rVV10, 0.33 (29%) in optB88-vdW and 0.29 (25%) in RPBE. In rev-vdW-DF2, all of them were too strong. RPBE's error is mostly that of NH₃ and two alkanes, which it binds too weakly or not at all. In rev-vdW-DF2, 7 differences between them of over 0.2 eV (0.61 on average) were 25% off, and 100% had the right sign. So rev-vdW-DF2 missed our pass mark (0.2 eV and 25%, with differences under 50% off and 85% right in sign). Trends between faces are barely tested. No measured case had a halogen, a precursor or a large ligand, or was on Mo or a compound.", "A random 75 early fragments were searched again, about three times as hard and from another seed. In rev-vdW-DF2 that found a state over 0.1 eV lower (3% of a mean formation energy) in 6 of them, by at most 0.8 eV. The larger ones among them had had about 50 to 65 starts on PET-MAD, where later ones have 112."], "adsorption_energy_eV": {"reaction": "CH2CO(g) → CH2CO*", "rev-vdW-DF2": -2.08, "r²SCAN+rVV10": -2.35, "optB88-vdW": -2.0, "RPBE": -1.1, "range": "1.25 eV, 66% of their mean size (0.35 eV without RPBE)", "signs": "agree"}, "formation_energy_eV": {"reaction": "2 CH4(g) + H2O(g) → CH2CO* + 4 H2(g)", "rev-vdW-DF2": 1.78, "r²SCAN+rVV10": 1.94, "optB88-vdW": 1.78, "RPBE": 2.85, "range": "1.07 eV, 51% of their mean size (0.16 eV without RPBE)", "signs": "agree"}, "desorption": {"about": "Whole, by detailed balance with an ideal gas, assuming that every collision sticks with no barrier, on 15 sites a nm². It may react sooner. The adsorbate's atoms vibrate harmonically on a rigid slab, with imaginary modes and those under 50 cm⁻¹ raised to that, which understates the entropy of what is loosely bound.", "°C": [200, 300, 400], "rev-vdW-DF2_zero_point_change_on_adsorbing_eV": 0.06, "free_energy_of_adsorption_at_10_Pa_eV": {"rev-vdW-DF2": [-0.74, -0.47, -0.2], "r²SCAN+rVV10": [-1.01, -0.74, -0.47], "optB88-vdW": [-0.66, -0.39, -0.12], "RPBE": [0.24, 0.51, 0.78]}, "log10_rate_constant_per_s": {"rev-vdW-DF2": [-3.8, -0.1, 2.5], "r²SCAN+rVV10": [-6.6, -2.4, 0.5], "optB88-vdW": [-2.9, 0.7, 3.2], "RPBE": [6.7, 8.6, 9.9], "range": [13.3, 11.0, 9.4], "range_without_RPBE": [3.7, 3.1, 2.7]}}, "in_rev-vdW-DF2": {"bonded": "C to 1 Ru; C to 3 Ru; O to 1 Ru", "bonds_to_the_slab_Å": {"C1–Ru(s)": [2.22], "C4–Ru(s)": [2.07, 2.33, 2.45], "O5–Ru(s)": [2.06]}, "own_bonds_Å": {"C1–H2": 1.1, "C1–H3": 1.1, "C1–C4": 1.44, "C4–O5": 1.31}, "bader_charge_e": -0.66, "bader_charges_e": {"C1": -0.15, "H2": 0.03, "H3": 0.06, "C4": 0.42, "O5": -1.01}, "work_function_eV": {"clean": 5.3, "with_it": 5.21}, "d_band_centre_of_the_bonded_atoms_when_clean_eV": -1.46, "largest_move_of_a_slab_atom_Å": 0.08, "wavenumbers_cm-1": "109 179 192 326 371 444 574 668 869 934 1068 1260 1390 2961 3044", "poses_and_their_eV_above_it_on_the_structures_mesh": [["C to 1 Ru; C to 3 Ru; O to 1 Ru", 0.0], ["C to 1 Ru; C to 3 Ru; O to 1 Ru", 0.05], ["C to 1 Ru (×2); O to 1 Ru", 0.52]], "structure_Å": "C1 0.00 0.00 2.17; H2 1.04 0.28 2.38; H3 -0.73 0.41 2.89; C4 -0.25 -1.32 1.66; O5 -1.33 -1.99 2.00; Ru(s) -0.51 0.34 0.04; Ru(s) -1.91 -2.07 0.02; Ru(s) 0.85 -2.05 0.07"}, "run_times": ["a search for a fragment's poses with the learned potential PET-MAD (69 atoms): 128 s on 16 vCPUs (AMD EPYC).", "relaxations with a learned potential, and not DFT (69 atoms): 14 s on one shared H100.", "rev-vdW-DF2 relaxation of a slab, 5 runs (64 to 69 atoms): 29 to 181 s each on 16 vCPUs (AMD EPYC).", "rev-vdW-DF2 single point on a slab, with a search for lower electronic states, 3 runs (64 to 69 atoms): 16 to 310 s each on 16 vCPUs (AMD EPYC).", "r²SCAN+rVV10 single point on a slab, with a search for lower electronic states, 2 runs (64 to 69 atoms): 119 to 130 s each on 16 vCPUs (AMD EPYC).", "optB88-vdW single point on a slab, with a search for lower electronic states, 2 runs (64 to 69 atoms): 32 to 41 s each on 16 vCPUs (AMD EPYC).", "RPBE single point on a slab, with a search for lower electronic states, 2 runs (64 to 69 atoms): 24 to 32 s each on 16 vCPUs (AMD EPYC).", "rev-vdW-DF2 force constants of an adsorbate by finite differences in the DFT code (69 atoms): 473 s on 16 vCPUs (AMD EPYC)."]}